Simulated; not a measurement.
{"step": "Si–H + HF → Si–F + H₂", "site": "a dangling bond on Si, backed by two O and one Si", "place": "1.4 Å into the amorphous SiO₂ from interface 1, Si(111) under SiO₂", "stack": "SiO₂ on Si(111)", "series": ["a molecule that takes the H off one passivated site (at H147, a dangling bond on Si, backed by two O and one Si) in a stack of SiO₂ on Si(111), by the molecule"], "model": "The clean cell has 273 atoms and is 11.5 × 13.3 Å in the plane. It repeats 18 Å of Si and 12 Å of amorphous SiO₂, with no vacuum. In the plane the Si has r²SCAN's lattice constant (a = 5.444 Å). The film is one small, fully bonded network of about 2.3 g/cm³, which stands in for the glass. The channel's atoms with one, two and three bonds to O number 10, 1 and 0 at interface 1, and 10, 0 and 0 at interface 2. The cell is one of 48 networks that were annealed by switching bonds under a model of springs, with six H atoms on chosen sorts of site. The learned potential PET-MAD relaxed the lowest, and r²SCAN chose among eight for a low energy, a clean gap, a small field in the channel and a usual density. The cell was aged until 47 anneals and pushes with PET-MAD proposed nothing that r²SCAN put 0.01 eV lower. r²SCAN then relaxed its atoms and its period. A real interface has many local structures, and this is only one.", "method": "Plane-wave PAW DFT in our DFT code, with waves that fade out about a cutoff of 510 eV and end at 561, the one k-point (¼, ¼, ¼) and 0.01 eV of Gaussian smearing. A model of springs sketched routes for this step, with its possible partners and the sides from which they meet. A learned potential followed those, and proposed 2 routes. The meta-GGA r²SCAN took a single point at each one's top, and relaxed the ends of each, with all atoms free in a fixed lattice. It ran a climbing-image nudged elastic band of five inner images on 1 of them. The screened hybrid HSE06 then relaxed that route's ends and band again. The values in the double range-separated hybrid HISS are single points on HSE06's structures. The values in r²SCAN+rVV10 and the GGA RPBE are single points on r²SCAN's structures. The periodic images of each stage's fitted dipole are removed by this study's own model of layered dielectrics. Every functional's start, top and end were solved with a search for lower electronic states. This is one step at one site of one model, and another mechanism can be lower. The energies have no vibrations, tunnelling or temperature.", "known_errors": "Against 10 measured activation energies of H₂'s reaction with dangling bonds and of the H's loss, with zero-point terms, HSE06 was 0.35 eV off on average (16% of their size). That missed our marks, but beat predicting no change between like cases. The others' mean misses were: HISS 0.36 eV (17%), r²SCAN 0.39 eV (18%). At the Si and Ge of a channel, its barriers counted from H₂ in the gas were on average 0.33 eV too low (21%), and its energies to free an H atom 0.48 eV too high (18%). Some of the measured barriers count from H₂ dissolved in the oxide, which could move that first error by 0.1 eV (6%) either way. Those are all in Si, SiGe, SiC or SiO₂, and no other material's, passivant's or step's energy was checked. In 162 cases drawn at random, a wider search from another seed found a top over 0.1 eV lower in r²SCAN for 11, by up to 1.05 eV (65% of its barrier). In 124 cases, VASP's r²SCAN barrier on the same structures differed by 0.01 eV on average (0.9%). A site alone was relaxed once from the clean stack's structure, with no search for lower forms. ", "notes": ["In HSE06 the program warned that an end may lie above its minimum, which would make the barrier from it too low.", "In r²SCAN another route's end, with the products placed otherwise, lies 0.26 eV under this one's, so the barrier from there is that much higher."], "conventions": "The reaction energy is the end's less the start's. Each is this route's own local minimum, with the reactants or the products side by side, and their lowest form can lie well under it. Atoms keep their numbers in the clean stack, but for added ones and the site's own H, which follow those, and z runs across the layers. Each near atom is given in one periodic image, so a bond may cross the cell's edge. An IAO charge is an atom's charge in our DFT code's intrinsic atomic orbitals.", "bonds_in_HSE06": {"broken": ["Si146–H274", "F275–H276"], "formed": ["Si146–F275", "H274–H276"]}, "barrier_eV": {"HSE06": 1.07, "HISS": 1.16, "r²SCAN": 0.98, "r²SCAN+rVV10": 0.98, "RPBE": 0.97}, "reverse_barrier_eV": {"HSE06": 1.93, "HISS": 2.1, "r²SCAN": 1.97, "r²SCAN+rVV10": 1.96, "RPBE": 1.75}, "reaction_energy_eV": {"HSE06": -0.86, "HISS": -0.93, "r²SCAN": -0.99, "r²SCAN+rVV10": -0.98, "RPBE": -0.78}, "eV over the neutral passivated site alone and HF in the gas": {"start": {"HSE06": 0.05, "HISS": 0.02, "r²SCAN": -0.12, "r²SCAN+rVV10": -0.27, "RPBE": 0.32}, "top": {"HSE06": 1.11, "HISS": 1.19, "r²SCAN": 0.86, "r²SCAN+rVV10": 0.7, "RPBE": 1.29}, "end": {"HSE06": -0.81, "HISS": -0.91, "r²SCAN": -1.11, "r²SCAN+rVV10": -1.25, "RPBE": -0.46}}, "eV over the neutral passivated site alone and H₂ in the gas": {"start": {"HSE06": 1.35, "HISS": 1.38, "r²SCAN": 1.39, "r²SCAN+rVV10": 1.29, "RPBE": 1.55}, "top": {"HSE06": 2.42, "HISS": 2.55, "r²SCAN": 2.37, "r²SCAN+rVV10": 2.26, "RPBE": 2.52}, "end": {"HSE06": 0.49, "HISS": 0.45, "r²SCAN": 0.4, "r²SCAN+rVV10": 0.3, "RPBE": 0.77}}, "reaction_energy_between_the_separated_parts_eV": {"HSE06": -1.3, "HISS": -1.36, "r²SCAN": -1.51, "r²SCAN+rVV10": -1.56, "RPBE": -1.22}, "agreement_of_the_functionals": {"spread_of_the_barrier": "0.19 eV, or 18% of HSE06's barrier", "all_give_the_reaction_energy_one_sign": true}, "paths": {"HSE06": {"distance_along_it_angstrom": [0.0, 1.54, 2.85, 4.25, 5.73, 7.48, 9.21], "uncorrected_energy_eV": [0.0, 0.05, 0.08, 0.21, 1.07, 0.84, -0.86], "lengths_angstrom": {"Si146–H274": [1.47, 1.47, 1.47, 1.49, 1.69, 2.54, 3.04], "Si146–F275": [3.66, 3.6, 3.58, 3.38, 2.86, 2.08, 1.6], "H274–H276": [2.31, 2.89, 2.16, 1.37, 0.86, 0.75, 0.74], "F275–H276": [0.94, 0.93, 0.92, 0.94, 1.34, 2.12, 2.26]}}, "r²SCAN": {"distance_along_it_angstrom": [0.0, 1.02, 2.42, 3.53, 4.72, 6.01, 7.33], "uncorrected_energy_eV": [0.0, 0.14, 0.26, 0.98, 0.87, -0.43, -0.99], "lengths_angstrom": {"Si146–H274": [1.47, 1.49, 1.5, 1.7, 2.35, 2.63, 3.02], "Si146–F275": [3.71, 3.76, 3.19, 2.89, 2.73, 1.65, 1.6], "H274–H276": [2.3, 1.5, 1.3, 0.86, 0.75, 0.74, 0.74], "F275–H276": [0.94, 0.94, 0.95, 1.35, 2.1, 2.11, 2.28]}}}, "hydrogen's_vibrations_in_r²SCAN": {"moving_atoms_with_all_others_held": ["H274", "H276"], "harmonic_modes_per_cm": {"start": [615, 752, 754, 813, 2252, 3475], "top": ["67i", 522, 918, 1037, 1446, 2725], "end": [247, 317, 371, 512, 671, 4481]}, "zero_point_energy_to_add_eV": {"barrier": {"H": -0.125, "D": -0.088}, "reverse_barrier": {"H": 0.003, "D": 0.002}, "reaction_energy": {"H": -0.128, "D": -0.09}}}, "rates": {"about": "Estimates as (kT/h) exp(−barrier/kT), with any zero-point term above, and with no entropy or tunnelling. They are for atoms that already lie as at that end, so the supply of a reactant isn't in them. A barrier under 0.15 eV has none, nor has a path with no top between its ends, or an end that is held or that lies over a dip. The isotope ratio is from the harmonic partition functions of the modes above. An error of 0.1 eV is a factor of 18 at 125 °C, and of 6 at 400 °C.", "forward at 125 °C": {"log10_per_second": {"HSE06": 1.0, "HISS": -0.2, "r²SCAN": 2.1, "r²SCAN+rVV10": 2.1, "RPBE": 2.2}, "spread_in_decades": 2.4, "rate_over_that_with_D_for_every_moving_H": 3.2}, "forward at 400 °C": {"log10_per_second": {"HSE06": 6.1, "HISS": 5.4, "r²SCAN": 6.7, "r²SCAN+rVV10": 6.7, "RPBE": 6.8}, "spread_in_decades": 1.4, "rate_over_that_with_D_for_every_moving_H": 2.2}, "reverse at 125 °C": {"log10_per_second": {"HSE06": -11.5, "HISS": -13.7, "r²SCAN": -12.1, "r²SCAN+rVV10": -11.9, "RPBE": -9.3}, "spread_in_decades": 4.4, "rate_over_that_with_D_for_every_moving_H": 1.8}, "reverse at 400 °C": {"log10_per_second": {"HSE06": -1.3, "HISS": -2.6, "r²SCAN": -1.6, "r²SCAN+rVV10": -1.5, "RPBE": 0.0}, "spread_in_decades": 2.6, "rate_over_that_with_D_for_every_moving_H": 1.8}}, "electrons_in_HSE06": {"gap of Si, eV": 1.13, "start": {"iao_charges": {"H274": -0.14, "F275": -0.51, "H276": 0.45, "Si146": 1.18}}, "top": {"iao_charges": {"H274": -0.04, "F275": -0.55, "H276": 0.25, "Si146": 1.31}}, "end": {"iao_charges": {"H274": -0.02, "F275": -0.55, "H276": 0.02, "Si146": 1.54}}}, "ends_in_HSE06": {"start": [{"atom": "H274", "bonds_angstrom": {"Si146": 1.469}}, {"atom": "F275", "bonds_angstrom": {"H276": 0.939}}, {"atom": "H276", "bonds_angstrom": {"F275": 0.939}}, {"atom": "Si146", "bonds_angstrom": {"H274": 1.469, "O256": 1.643, "O199": 1.653, "Si135": 2.345}, "bond_angles_degrees": [104.5, 107.7, 107.7, 110.7, 111.1, 115.1]}], "end": [{"atom": "H274", "bonds_angstrom": {"H276": 0.738}}, {"atom": "F275", "bonds_angstrom": {"Si146": 1.595}}, {"atom": "H276", "bonds_angstrom": {"H274": 0.738}}, {"atom": "Si146", "bonds_angstrom": {"F275": 1.595, "O256": 1.627, "O199": 1.632, "Si135": 2.305}, "bond_angles_degrees": [99.6, 105.2, 109.8, 111.4, 113.7, 116.2]}]}, "near_atoms_in_HSE06_angstrom": {"start": {"H276": [0.91, -1.89, -0.06], "H274": [-0.41, -0.04, 0.35], "F275": [1.55, -1.21, 0.09], "Si146": [-1.41, 0.94, -0.09], "O256": [-0.97, 2.41, 0.5], "O199": [-2.89, 0.4, 0.41], "O244": [0.0, -2.98, -0.88], "O152": [-0.13, 0.95, 3.01], "Si143": [2.31, 1.11, -2.28], "Si135": [-1.57, 1.0, -2.43], "O235": [2.61, 1.53, -0.69], "Si134": [0.26, -2.51, -2.5], "Si174": [0.07, 3.66, 0.54], "H153": [-0.89, 1.38, 3.4], "Si178": [-3.55, -1.08, 0.6], "O220": [-2.88, -1.73, 1.9], "O239": [3.84, -0.5, 1.09], "Si123": [2.22, -1.21, -2.97], "O265": [1.16, -3.0, 2.52], "Si162": [1.03, 0.42, 4.01], "Si181": [-0.35, -4.36, -0.06], "O243": [-1.42, -4.05, 1.1], "O259": [-1.12, -2.54, 3.66], "Si171": [0.45, -2.55, 3.91], "O224": [0.9, -1.12, 4.42], "Si157": [-2.65, -2.56, 3.25], "O229": [0.99, -4.88, 0.67], "O273": [4.61, -2.04, -0.83]}, "top, those over 0.1 Å from the start": {"H276": [0.0, 0.0, 0.0], "H274": [-0.63, -0.09, 0.59], "F275": [0.97, 0.05, -0.92], "Si146": [-1.61, 1.07, -0.17], "O152": [-0.15, 0.84, 2.98], "Si143": [2.15, 0.95, -2.07], "O235": [2.81, 1.57, -0.65], "H153": [-0.93, 1.24, 3.36], "O239": [3.78, -0.58, 1.09]}, "end, those over 0.1 Å from the start": {"H276": [-0.13, -1.41, 1.55], "H274": [-0.53, -0.94, 1.95], "F275": [-0.06, 0.07, -0.15], "Si146": [-1.36, 0.99, -0.24], "O199": [-2.65, 0.27, 0.45], "O152": [-0.11, 1.11, 3.07], "Si135": [-1.64, 1.05, -2.53], "H153": [-0.8, 1.62, 3.5], "O220": [-2.96, -1.81, 1.95], "O259": [-1.16, -2.71, 3.7], "O224": [0.77, -1.12, 4.37], "Si157": [-2.69, -2.66, 3.28]}}, "run_times": ["r²SCAN relaxation in our DFT code (273 atoms): 68 s on 16 vCPUs (AMD EPYC).", "r²SCAN single point with a search for lower states in our DFT code, 5 runs (273 to 275 atoms): 135 to 553 s each on 16 vCPUs (AMD EPYC, Intel Xeon).", "sketches of the reaction's routes from a model of springs: 5 s on 2 vCPUs (AMD EPYC).", "searches for saddles and their ends with a learned potential, and not DFT (275 atoms): 37 s on one shared H100.", "r²SCAN single point in our DFT code, 2 runs (275 atoms): 50 to 133 s each on 16 vCPUs (AMD EPYC, Intel Xeon).", "r²SCAN relaxation of a reaction's end in our DFT code, 5 runs (273 to 275 atoms): 102 to 454 s each on 16 vCPUs (AMD EPYC, Intel Xeon).", "r²SCAN elastic band in our DFT code (275 atoms): 3,118 s on 16 vCPUs (Intel Xeon Platinum 8488C).", "HSE06 relaxation in our DFT code (273 atoms): 340 s on 16 vCPUs (AMD EPYC).", "HSE06 single point with a search for lower states in our DFT code (273 atoms): 35 s on one H200.", "HSE06 relaxation of a reaction's end in our DFT code, 2 runs (275 atoms): 423 to 776 s each on 16 vCPUs (AMD EPYC, Intel Xeon).", "HSE06 elastic band in our DFT code (275 atoms): 3,410 s on 32 vCPUs (AMD EPYC).", "HSE06 single point with a search for lower states in our DFT code, 4 runs (273 to 275 atoms): 35 to 37 s each on one H100.", "HSE06 relaxation of a reaction's end in our DFT code (273 atoms): 15 s on one H100.", "HISS single point with a search for lower states in our DFT code, 4 runs (273 to 275 atoms): 51 to 52 s each on one H100.", "HISS single point with a search for lower states in our DFT code (273 atoms): 85 s on one H200.", "RPBE single point with a search for lower states in our DFT code, 5 runs (273 to 275 atoms): 81 to 484 s each on 16 vCPUs (AMD EPYC, AMD EPYC 9755, Intel Xeon).", "r²SCAN+rVV10 single point with a search for lower states in our DFT code, 5 runs (273 to 275 atoms): 128 to 204 s each on 16 vCPUs (AMD EPYC, Intel Xeon).", "r²SCAN displacements of hydrogen in our DFT code, 3 runs (275 atoms): 513 to 660 s each on 16 vCPUs (Intel Xeon)."]}